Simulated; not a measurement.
{"formula": "TlAc2PuO8", "space_group": "P2/m", "property": "magnetic ordering temperature, exchange couplings and magnons", "method": {"name": "r²SCAN fit to collinear orders' energies, with a classical Monte Carlo", "program": "The DFT code and UppASD 6.0.2", "known_error": "Our tests had too few crystals with such spins to give its error."}, "notes": ["These values belong to the calculated collinear order, which may well not be the real one, and another order would have others.", "The couplings are from the energies of collinear orders, with the relaxed crystal held. 14 runs were made, in cells of up to 24 atoms. The k-meshes have 24 to 30 points.", "The Curie–Weiss temperature is much rougher than an ordering temperature, and can have the wrong sign where couplings compete.", "With the same couplings, quantum spins S would have mean-field and Curie–Weiss temperatures (S + 1)/S times as large as these classical ones.", "The remaining notes are on the crystal's structure and ground state.", "A partly filled 5f shell has several states in r²SCAN, and a calculation can end in one that is up to 0.1 eV per atom above the lowest, with another gap and another ranking of the magnetic orders.", "r²SCAN puts the filled 5f levels of plutonium too high and the empty ones too low, so the real gap may be much wider than r²SCAN's, as it was by 1.5 to 2 eV in our tests of three dioxides.", "With spin–orbit coupling a gap in r²SCAN is usually too narrow, so it needn't be nearer the real one than the gap without.", "r²SCAN can choose the wrong magnetic order, or give one to a crystal that really has none."], "caution": "The crystal's structure or ground state is in some doubt; see the notes after the results.", "values": {"neel_temperature_K": null}, "structure": {"cell": {"a": 4.371, "b": 8.07, "c": 5.542, "beta": 98.35}, "sites": [["Tl", "1a", 0, 0, 0], ["Ac", "2l", 0.5, 0.2583, 0.5], ["Pu", "1b", 0, 0.5, 0], ["O", "2m", 0.3643, 0, 0.2546], ["O", "2n", 0.3985, 0.5, 0.2112], ["O", "4o", 0.0735, 0.3057, 0.7733]], "relaxed_in": "r²SCAN", "starting_structure": "a calculated one from the Alexandria database"}, "ground_state": {"method": "r²SCAN", "program": "dft", "energy_above_hull_meV_per_atom": 47, "magnetic_order": "antiferromagnetic", "kind_of_order_is_decided_in_this_method": false}, "notes_on_the_results": {"notes": ["Because of the f moments of Pu, none of the figures below is given as a value.", "They are fitted to E = −Σ J e·e over pairs of unit vectors, so a positive J favours parallel spins. There are 4 couplings, out to 8.1 Å, which take in those of longer bonds. The fit has no separate term for one bond within that reach, at 7.54 Å, so its coupling is either missing or taken in by others. The fit misses the energies by 0.00 meV per spin, where those energies span 1.2 meV per spin. The spins are Pu 1.0 μB, by the orders' net moments. Spin–orbit coupling is left out, and the functional describes the f moments of Pu badly, so what follows may be far from the truth.", "The chief couplings in meV, each with the first atom's number of such neighbours and how their spins lie: Pu–Pu +0.42 (2 at 4.37 Å, parallel), −0.19 (2 at 5.54 Å, opposed), −0.02 (2 at 6.54 Å, opposed), −0.01 (2 at 8.07 Å, opposed).", "All of one atom's couplings add up to: Pu +1.29 meV. In such a sum each counts as positive where it favours this order. In the model, parallel spins lie 0.44 meV per spin above this order, with the structure held.", "In the model this order is stable against every small turn, so no spiral, canting or other order lies lower.", "In a classical Monte Carlo (UppASD) it orders at 2.7 K, against 5.0 K in mean field. The Curie–Weiss temperature is +1.6 K for these classical spins.", "Magnons, by UppASD's linear spin-wave theory without anisotropy: their band is 4.3 meV wide, and long waves travel at 0.84 km/s in the fastest direction and 0.26 in the slowest.", "The remaining notes are on the crystal's structure and ground state.", "The ground state's moments on plutonium are the spins alone, without the orbital moments that spin–orbit coupling brings. The real moments on plutonium, and their order, may be quite different, or they may vanish.", "The magnetic order is undecided, since the lowest states are too close to rank with confidence.", "The gap depends on the order: in r²SCAN and on the same k-points, another state, with a net moment of 1.0 μB per formula unit, has a gap that is 0.12 eV narrower."]}, "run_times": {"this_property": ["r²SCAN single point, 12 runs (24 atoms, 24 k-points, spin-polarised): 73 s to 2.9 min each on 4 vCPUs (Intel Xeon), summing to 21 min.", "r²SCAN single point, 2 runs (24 atoms, 30 k-points, spin-polarised): 29 to 34 s each on 16 vCPUs (Intel Xeon).", "UppASD, classical Heisenberg Monte Carlo temperature scan with the model's ground state and spin waves (2 spins and 8 couplings per cell, supercells of some thousands of spins): 23 s on 16 vCPUs (AMD EPYC).", "Together these used 1.8 vCPU-hours."]}}